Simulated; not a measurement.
{"formula": "Sc3SbP", "space_group": "Pmmn", "property": "electric field gradients and quadrupole couplings", "method": {"name": "r²SCAN", "program": "dft", "known_error": "In our tests on 74 crystals, none a known magnet or with a U, 83 quadrupole couplings lay typically 10% from the measured ones, but small ones can be far off, and in four salts with nearly degenerate d orbitals Fe's Mössbauer splittings were mostly 1.6 to 3 times too large."}, "notes": ["The gradients are for atoms at rest. Vzz is the tensor's principal value of largest size. A coupling is the size of eQVzz/h, for the isotope's tabulated quadrupole moment Q (Stone, IAEA, INDC(NDS)-0833, 2021). A site's number counts its element's sites in the structure's order.", "Spin–orbit coupling is left out, which can move the gradients at and beside Sb. In our tests it moved some heavy elements' by next to nothing, and Bi's in Bi₂Se₃ by over half.", "The gradients are those of the magnetic state, whose order, uneven filling of the orbitals or slight distortion can give a site a gradient or an asymmetry that the structure's symmetry forbids. Where it makes a site's atoms differ, the largest is given. An NQR line leaves out the hyperfine field of that order, which would split it."], "caution": "Some of these results are doubtful; see the notes after them.", "structure": {"origin_choice": 2, "cell": {"a": 4.038, "b": 6.217, "c": 8.7}, "sites": [["Sc", "2a", 0.25, 0.25, 0.0862], ["Sc", "4e", 0.25, 0.0045, 0.6601], ["Sb", "2b", 0.25, 0.75, 0.1525], ["P", "2a", 0.25, 0.25, 0.4073]], "relaxed_in": "r²SCAN", "starting_structure": "a calculated one from the Alexandria database"}, "values": {"sites": {"Sc1": {"Vzz_1e21_V_per_m2": 3.41, "asymmetry": 0.04, "isotope": "45Sc", "quadrupole_coupling_size_MHz": 18.2, "highest_NQR_line_MHz": 3.89}, "Sc2": {"Vzz_1e21_V_per_m2": -1.93, "asymmetry": 0.23, "isotope": "45Sc", "quadrupole_coupling_size_MHz": 10.3, "highest_NQR_line_MHz": 2.19}, "Sb": {"Vzz_1e21_V_per_m2": 7.4, "asymmetry": 0.44, "Vzz_axis": "along b (towards a neighbouring Sc)", "isotope": "121Sb", "quadrupole_coupling_size_MHz": 97.1, "highest_NQR_line_MHz": 28.1}, "P": {"Vzz_1e21_V_per_m2": 1.66, "asymmetry": 0.11}}}, "ground_state": {"method": "r²SCAN", "program": "dft", "energy_above_hull_meV_per_atom": 62, "magnetic_order": "antiferromagnetic", "kind_of_order_is_decided_in_this_method": false}, "notes_on_the_results": {"notes": ["By Löwdin's projections, Sb's p orbital along the axis of Vzz holds 1.35 electrons, and the two across it 1.38 each on average. These counts move charge from anions to cations, so they compare only between sites with like neighbours, and to about 0.03 electron. In our tests an imbalance of under 0.2 electron followed the gradient poorly.", "At Sc1, Sc2 and P, a coarser mesh of k-points may change the gradient by up to a quarter, or by 0.04 × 10²¹ V/m² where it is small.", "The remaining notes are on the crystal's structure and ground state.", "The crystal's relaxation began in space group P2_1/m with 10 atoms in the primitive cell, and ended within 0.03 Å of the higher symmetry of space group Pmmn.", "The magnetic order is undecided, since the lowest states are too close to rank with confidence. DFT often gives a metal weak moments that the real one lacks, so this one's may not be real."]}, "run_times": {"this_property": ["r²SCAN single point with electric field gradients, 2 runs (20 atoms, spin-polarised): 59 s (210 k-points) and 1.9 min (400 k-points) on 16 vCPUs (AMD EPYC).", "r²SCAN single point (20 atoms, 192 k-points, spin-polarised): 68 s on 16 vCPUs (AMD EPYC).", "Together these used 64 vCPU-minutes."]}}